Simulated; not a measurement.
{"formula": "CaCuAgGa2", "space_group": "I-4m2", "property": "electric field gradients and quadrupole couplings", "method": {"name": "r²SCAN", "program": "dft", "known_error": "In our tests on 74 crystals, 83 quadrupole couplings of various elements lay typically 10% from the measured ones, and within 25% four times in five, though small ones can be far off."}, "caution": "Some of these results are doubtful; see the notes after them.", "values": {"sites": null}, "structure": {"cell": {"a": 4.281, "c": 10.414}, "sites": [["Ca", "2a", 0, 0, 0], ["Cu", "2c", 0, 0.5, 0.25], ["Ag", "2d", 0, 0.5, 0.75], ["Ga", "4e", 0, 0, 0.3795]], "relaxed_in": "r²SCAN", "starting_structure": "a calculated one from the Alexandria database"}, "ground_state": {"method": "r²SCAN", "program": "dft", "energy_above_hull_meV_per_atom": 71, "magnetic_order": "none"}, "notes_on_the_results": {"notes": ["The gradients are for atoms at rest. Vzz is the tensor's principal value of largest size, in 10²¹ V/m², and η its asymmetry. C_Q is the size of eQVzz/h, for ⁶³Cu, which has spin 3/2 and Q = −220 mb (Stone, IAEA, INDC(NDS)-0833, 2021). None is given as a value, since a gradient at Cu didn't settle.", "The gradient at Cu didn't settle, since its Vzz of about +0.35 changes by 0.09 on a coarser mesh of k-points.", "Vzz at other sites: Ca +0.23, Ag +1.71, Ga +1.06.", "At another element's site that isn't called unsure, a coarser mesh of k-points may change the gradient by up to a quarter, or by 0.04 × 10²¹ V/m² where it is small."]}, "run_times": {"this_property": ["r²SCAN single point with electric field gradients, 2 runs (5 atoms): 30 s (1,944 k-points) and 51 s (4,096 k-points) on 4 vCPUs (AMD EPYC)."]}}